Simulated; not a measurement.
{"formula": "Zr3CoIr", "space_group": "C2/m", "property": "Mössbauer parameters", "of": {"nucleus": "193Ir"}, "method": {"name": "r²SCAN", "program": "dft", "known_error": "These runs use the DFT code's usual PAW data, as the ground state did."}, "notes": ["The hyperfine field rests on the calculated magnetic order, leaves out its orbital and dipolar parts, which can be as large, and isn't given as a value. It has hardly been tested at this nucleus, and may be several times off.", "Spin–orbit coupling is left out, which can move the gradients at and beside Ir. In our tests it moved some heavy elements' by next to nothing, and Bi's in Bi₂Se₃ by over half.", "The gradients are those of the magnetic state, whose order, uneven filling of the orbitals or slight distortion can give a site a gradient or an asymmetry that the structure's symmetry forbids.", "The remaining notes are on the crystal's structure and ground state.", "r²SCAN puts the magnetic metals Cr, Fe and Co too low in energy beside many of their compounds, so one that has been made can seem unstable, most of all where that element is among its competing phases."], "caution": "The crystal's structure or ground state is in some doubt; see the notes after the results.", "values": {"sites": {"Ir": {"isomer_shift_mm_per_s": 2.11, "quadrupole_splitting_mm_per_s": 3.05, "Vzz_1e21_V_per_m2": 19.5, "asymmetry": 0.33, "Vzz_axis": "at 34° to its shortest bond (to Zr)", "contact_hyperfine_field_T": null}}}, "structure": {"cell": {"a": 9.264, "b": 5.715, "c": 7.887, "beta": 115.58}, "sites": [["Zr", "4i", -0.0012, 0, 0.2175], ["Zr", "4i", 0.2971, 0, 0.6414], ["Zr", "4i", 0.3088, 0, 0.1664], ["Co", "4g", 0, 0.3088, 0], ["Ir", "4h", 0, 0.2583, 0.5]], "relaxed_in": "r²SCAN", "starting_structure": "a calculated one from the Alexandria database"}, "ground_state": {"method": "r²SCAN", "program": "dft", "energy_above_hull_meV_per_atom": 147, "magnetic_order": "ferromagnetic", "kind_of_order_is_decided_in_this_method": false}, "notes_on_the_results": {"notes": ["The parameters are for atoms at rest. Velocities are for the γ ray of 73 keV. The splitting has the sign of eQVzz, for the ground level's tabulated quadrupole moment Q of +751 mb (Stone, IAEA, INDC(NDS)-0833, 2021).", "At Ir the calculation gives a contact hyperfine field of −4.2 T, counted as positive along the crystal's net spin moment.", "By Löwdin's projections in the DFT code, Ir's d orbitals hold 7.98 electrons, and dxy + dx²−y² − (dxz + dyz)/2 − dz² is −0.04, with z along the axis of Vzz. These counts move charge from anions to cations, so they compare only between sites with like neighbours, and to about 0.03 electron. A positive imbalance makes Vzz more positive, but uneven p orbitals, which aren't counted, often outweigh it.", "The isomer shift is against Ir metal, from the density at the nucleus by a straight line that is fitted to the measured shifts of 7 sites. So few sites make the known error itself unsure, and five of them are complex ions, which we calculated in salts of our own choice.", "The remaining notes are on the crystal's structure and ground state.", "The magnetic order is undecided, since the lowest states are too close to rank with confidence. DFT often gives a metal weak moments that the real one lacks, so this one's may not be real."]}, "run_times": {"this_property": ["r²SCAN single point with electric field gradients (10 atoms, 2,250 k-points, spin-polarised): 6.5 min on 16 vCPUs (Intel Xeon).", "r²SCAN single point with electric field gradients on a coarser k-mesh as a check (10 atoms, 1,008 k-points, spin-polarised): 2.4 min on 16 vCPUs (Intel Xeon).", "r²SCAN single point (10 atoms, 486 k-points, spin-polarised): 90 s on 16 vCPUs (Intel Xeon).", "Together these used 2.8 vCPU-hours."]}}